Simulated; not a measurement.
{"formula": "BaYCuFeO5", "space_group": "P4mm", "property": "surface energy and band edges", "of": {"face": "(1 0 1)", "terminations": ["half a plane of Ba, with O at 0.50 Å beneath it as cut", "half a plane of Ba, with CuO at 0.80 Å beneath it as cut"]}, "method": {"name": "r²SCAN+U (U = 2.5 eV on Fe) on a slab", "program": "dft"}, "notes": ["Those differ slightly, which adds to the error of any difference between the runs, and can by itself fail a check.", "The cut leaves half of one plane on each side, and a face that ends in a whole plane can have very different values.", "The cut breaks 11.9 Ba–O (2.76 to 2.91 Å), 6.0 Y–O (2.37 to 2.42 Å), 3.0 Cu–O (1.94 Å) and 3.0 Fe–O (2.00 Å) bonds per nm², besides 6.0 Ba–O (3.38 Å) contacts, for the two new faces together.", "The slab's two sides differ, so its energy and stress are their means, and any pair of numbers is in the order of the terminations.", "With a U, the d or f electrons at a face may have several states, and no other was sought.", "The slab is bare and stoichiometric. A learned potential (PET-OMat) chose its cut.", "The remaining notes are on the crystal's structure and ground state.", "r²SCAN+U can choose the wrong magnetic order, or give one to a crystal that really has none."], "caution": "Some of these results are doubtful; see the notes after them.", "values": {"mean_surface_energy_J_per_m2": null, "ionisation_energy_eV": null, "electron_affinity_eV": null}, "structure": {"cell": {"a": 3.859, "c": 7.779}, "sites": [["Ba", "1a", 0, 0, 0], ["Y", "1a", 0, 0, 0.4674], ["Cu", "1b", 0.5, 0.5, 0.2576], ["Fe", "1b", 0.5, 0.5, 0.7111], ["O", "1b", 0.5, 0.5, 0.949], ["O", "2c", 0.5, 0, 0.2803], ["O", "2c", 0.5, 0, 0.644]], "relaxed_in": "r²SCAN+U (U = 2.5 eV on Fe)", "starting_structure": "a calculated one from the Materials Project", "slab": {"atoms": 108, "thickness_A": 20.7, "surface_cell": {"a": 7.72, "b": 8.68, "gamma": 90.0}}}, "ground_state": {"method": "r²SCAN+U", "program": "dft", "energy_above_hull_meV_per_atom": 0, "magnetic_order": "antiferromagnetic"}, "notes_on_the_results": {"notes": ["As cut, the slab has an electric field inside, from a polar cut or from charge that passes between its sides, and it wasn't relaxed. Another termination of this face needn't have one. Such a field tilts a slab's levels, and makes its energy depend on its thickness. So its figures are unreliable, and none is given as a value.", "The remaining notes are on the crystal's structure and ground state.", "The crystal has moments on Cu, which has no U, and in our tests on such compounds the gap in r²SCAN+U was typically a third of HSE06's."], "on_the_method": {"known_error": "None applies, since it gives no value."}}, "run_times": {"this_property": ["The learned potential PET-OMat, first guess at the structure, which DFT may not use (18 atoms): 12 s on 4 vCPUs (AMD EPYC).", "The learned potential PET-OMat, screening and relaxations of candidate slabs, 6 runs: from 53 s (at most 96 atoms, 1 face) to 3.3 min (at most 200 atoms, 4 faces) on 16 vCPUs, summing to 11 min.", "r²SCAN+U single point, 14 runs (spin-polarised): from 72 s (18 atoms, 208 k-points) to 24 min (144 atoms, 12 k-points, cell with vacuum) on 16 vCPUs, summing to 1.7 h.", "r²SCAN+U single point, 4 runs (spin-polarised, cell with vacuum): from 10 min (108 atoms, 49 k-points) to 41 min (144 atoms, 28 k-points) on 32 vCPUs (AMD EPYC), summing to 91 min.", "r²SCAN+U single point, 3 runs (18 atoms, spin-polarised): from 1.7 min (144 k-points) to 3.0 min (160 k-points) on 4 vCPUs (AMD EPYC), summing to 7.3 min.", "r²SCAN+U relaxation in a fixed cell, 3 runs (spin-polarised, cell with vacuum): from 5.7 min (90 atoms, 6 k-points, 7 steps) to 21 min (144 atoms, 15 k-points, 7 steps) on 16 vCPUs (AMD EPYC), summing to 35 min.", "HSE06 single point with band energies (18 atoms, 32 k-points, bands at 2 k-points, spin-polarised): 81 s on 16 vCPUs (AMD EPYC).", "r²SCAN+U single point with band energies, 2 runs (18 atoms, bands at 1 k-point, spin-polarised): 30 s (32 k-points) and 67 s (147 k-points) on 4 vCPUs (AMD EPYC).", "HSE06 single point, with its SCF unconverged (90 atoms, 6 k-points, spin-polarised, cell with vacuum): 54 min on 32 vCPUs (Intel Xeon).", "HSE06 single point (90 atoms, 6 k-points, spin-polarised, cell with vacuum): 6.3 h on 32 vCPUs (Intel Xeon).", "r²SCAN+U single point, 2 runs (spin-polarised, cell with vacuum): 59 min (90 atoms, 49 k-points) and 61 min (144 atoms, 12 k-points) on 32 vCPUs.", "r²SCAN+U single point, 2 runs (spin-polarised, cell with vacuum): 19 min (90 atoms, 16 k-points) and 37 min (54 atoms, 100 k-points) on 16 vCPUs (AMD EPYC).", "Together these used 399 vCPU-hours.", "These runs were for 6 cuts of its faces together."]}}